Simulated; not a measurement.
{"formula": "HfZrMnCo", "space_group": "F-43m", "property": "plasma frequency and Fermi velocity", "method": {"name": "r²SCAN", "program": "The DFT code and BoltzTraP2 26.3.1", "known_error": "In our tests on 28 metals, its plasma frequencies missed the measured ones by 13% in the median and were mostly too high, most of all in the magnets Fe and FeSn, at 1.7 and 2.6 times the measured."}, "notes": ["BoltzTraP2 interpolated the bands from 168 irreducible k-points. The sums over the Fermi surface are at 300 K, without spin–orbit coupling. The plasma frequency is Drude's, unscreened. All electrons are taken to have one mean free path λ, which isn't calculated. Correlations that make electrons heavier are left out.", "These are the figures of the magnetic order that is given, and can change much with that order.", "The remaining notes are on the crystal's structure and ground state.", "r²SCAN puts the magnetic metals Cr, Fe and Co too low in energy beside many of their compounds, so one that has been made can seem unstable, most of all where that element is among its competing phases.", "r²SCAN can give a metal moments that are too large, or that the real one lacks, and can choose the wrong order."], "caution": "The crystal's structure or ground state is in some doubt; see the notes after the results.", "structure": {"cell": {"a": 6.33}, "sites": [["Hf", "4a", 0, 0, 0], ["Zr", "4b", 0.5, 0.5, 0.5], ["Mn", "4c", 0.25, 0.25, 0.25], ["Co", "4d", 0.75, 0.75, 0.75]], "relaxed_in": "r²SCAN", "starting_structure": "a calculated one from the Alexandria database"}, "values": {"plasma_frequency_eV": 3.59, "rms_fermi_velocity_1e5_m_per_s": 4.52, "resistivity_times_mean_free_path_1e-16_ohm_m2": 18.7}, "ground_state": {"method": "r²SCAN", "program": "dft", "energy_above_hull_meV_per_atom": 129, "magnetic_order": "antiferromagnetic"}, "notes_on_the_results": {"notes": ["On their own k-mesh, these sums have 0.38 states per eV and atom at the Fermi level.", "The remaining notes are on the crystal's structure and ground state.", "In its magnetic order, a distortion strains the crystal by up to 0.2%, which is averaged out in the structure that is given."]}, "run_times": {"this_property": ["r²SCAN single point with band energies, 3 runs (8 atoms, 720 k-points, spin-polarised): from 40 s (bands at 320 k-points) to 48 s (bands at 72 k-points) on 16 vCPUs, summing to 2.2 min.", "BoltzTraP2, band interpolation and Boltzmann transport, 2 runs (8 atoms, 12 bands): 6 s (72 irreducible k-points) and 7 s (168 irreducible k-points) on 4 vCPUs (AMD EPYC).", "Together these used 36 vCPU-minutes."]}}